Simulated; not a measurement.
{"formula": "Na4BiIn3S8", "space_group": "R-3m", "property": "orbital make-up of the electronic states", "method": {"name": "r²SCAN, with Löwdin's projections of the states", "program": "our DFT code", "known_error": "In our tests on 61 crystals, our DFT code and VASP agreed within 0.05 eV on a centre and 1 point on a share nine times in ten, but another choice of orbitals often changes a share by 10 to 60% of itself, and typically moves a centre by 0.1 eV, or by 0.3 for an early metal's d and 0.7 for a metal's p."}, "notes": ["Our DFT code projects the states on free atoms' orbitals, made orthogonal by Löwdin's method, and our own script averages over energy, so counts and shares are approximate.", "A shell's centre is the mean energy of the middle 80% of its filled states, over all its element's atoms, and its marks are the means around their 10% and 90% points. Its count includes its share of the bonds, so a formally empty shell has one too.", "Energies are from the valence-band top, and states are counted down to −17 eV. A shell may have gaps between its marks, so its centre is a mean and needn't be a level. Weight in a distant band can pull a mark far out, and the centre too.", "The shares of the highest filled and the lowest empty state are means over any states that are degenerate with them. Those within 0.3 eV can differ, since a flatter band nearby can outweigh that state.", "The rest of the states lies in shells that aren't named, such as most elements' outer s, or in no orbital, as between the atoms. Most metals' empty p shells aren't projected on, so their neighbours' counts and shares take in part of that weight.", "These states are calculated without spin–orbit coupling, which would split Bi 6p and In 5p."], "caution": "The crystal's structure or ground state is in some doubt; see the notes after the results.", "values": {"filled_shells": {"Bi 6s": {"electrons_per_atom": 2.0, "centre_eV": -9.41, "lower_mark_eV": -13.5, "upper_mark_eV": -0.9}, "Bi 6p": {"electrons_per_atom": 2.1, "centre_eV": null, "lower_mark_eV": null, "upper_mark_eV": -2.2}, "In 5s": {"electrons_per_atom": 0.9, "centre_eV": -5.97, "lower_mark_eV": -12.6, "upper_mark_eV": -4.5}, "In 5p": {"electrons_per_atom": 1.5, "centre_eV": null, "lower_mark_eV": null, "upper_mark_eV": -2.0}, "S 3p": {"electrons_per_atom": 4.9, "centre_eV": -2.19, "lower_mark_eV": -4.6, "upper_mark_eV": -0.9}}, "shares_within_0.3_eV_of_the_valence_band_top_percent": {"S 3p": 82, "Bi 6s": 15, "the rest": 2}, "shares_within_0.3_eV_of_the_conduction_band_bottom_percent": {"In 5s": 45, "S 3p": 27, "the rest": 27}, "shares_of_the_highest_filled_state_percent": {"S 3p": 84, "Bi 6s": 15, "the rest": 1}, "shares_of_the_lowest_empty_state_percent": {"In 5s": 47, "S 3p": 25, "the rest": 28}}, "structure": {"cell": {"a": 7.765, "c": 20.01}, "sites": [["Na", "3a", 0, 0, 0], ["Na", "9e", 0.5, 0, 0], ["Bi", "3b", 0, 0, 0.5], ["In", "9d", 0.5, 0, 0.5], ["S", "6c", 0, 0, 0.2393], ["S", "18h", 0.1595, 0.8405, 0.0912]], "relaxed_in": "r²SCAN", "starting_structure": "a calculated one from the Alexandria database"}, "ground_state": {"method": "r²SCAN", "program": "our DFT code", "energy_above_hull_meV_per_atom": 15, "magnetic_order": "none"}, "notes_on_the_results": {"notes": ["Part of Bi 6p lies far down, among the s bands, which pull its lower mark down to −12.2 eV, and can pull its centre too, which comes out at −4.41 eV, so neither is given as a value.", "Part of In 5p lies far down, among the s bands, which pull its lower mark down to −12.8 eV, and can pull its centre too, which comes out at −6.18 eV, so neither is given as a value.", "The remaining notes are on the crystal's structure and ground state.", "Spin–orbit coupling narrows the gap in r²SCAN little, if at all. In our tests on such compounds of Pb, Bi or Po, that gap was typically 20 to 30% narrower than HSE06's, which may itself be too wide."]}, "run_times": {"this_property": ["Our DFT code, r²SCAN single point with density of states (16 atoms, 4×4×4 k-mesh, 9×9×9 k-mesh for the density of states): 30 s on 16 vCPUs (Intel Xeon)."]}}